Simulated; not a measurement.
{"formula": "Pm3AuO6", "space_group": "P-1", "property": "refractive index and optical absorption", "method": {"name": "r²SCAN by independent particles, moved to HSE06's gap, without excitons, local fields, phonons or spin–orbit coupling", "program": "our DFT code", "known_error": "We have no test with 4f electrons held in the core, and in our tests on 54 other crystals with direct gaps over 1.2 eV, it missed the refractive index measured below the gap by 3% on average."}, "notes": ["If p, d or f levels of Au form a band edge, spin–orbit coupling mixes them, which can brighten a weak or forbidden transition, though not one that parity forbids, and can shrink the spread between polarisations. The 4f electrons of Pm are held in the core, so every transition from or to them is missing, and the real crystal can absorb light below these onsets.", "If this gap lies between the filled and the empty d levels of Au, excitations within that shell can absorb light far below it.", "The onsets share the error of HSE06's gap. In our one test on a compound with trivalent Cu, Ag or Au, the mixed-valent AgO, HSE06's gap was a few tenths of an eV narrower than the measured one, though it often overstates other metals' gaps between d levels.", "Coordinates of k are in the reciprocal axes of the conventional cell.", "The remaining notes are on the crystal's structure and ground state.", "Pm is calculated as trivalent, with its 4f electrons held in the core, so their moment and levels are left out. Its PAW file is pslibrary's, regenerated with an added f projector that was set by agreement with VASP.", "The gap in r²SCAN is usually too narrow, but the 4f levels that are left out, above all Pr's and Tb's, can really lie inside a wide gap, and make the real one narrower still.", "The ground state's values with spin–orbit coupling are our DFT code's without it, plus the changes that VASP finds in r²SCAN, since our DFT code can't add it with our PAW files that hold 4f electrons in the core."], "values": {"refractive_index_at_long_wavelengths": 2.12, "electronic_permittivity": 4.49, "refractive_index_at_589_nm": 2.18, "refractive_index_at_589_nm_by_polarisation": {"at 39° from a": 2.01, "at 30° from c": 2.21, "at 17° from b": 2.3}, "birefringence_at_long_wavelengths": 0.253, "birefringence_at_589_nm": 0.298, "abbe_number": 25, "onset_of_direct_absorption_at_1_per_μm_eV": 3.7, "onset_above_band_gap_eV": 0.25, "onset_of_direct_absorption_at_10_per_μm_eV": 4.21, "direct_absorption_at_589_nm_per_μm": 0, "efficiency_of_an_ideal_solar_cell_0.5_μm_thick_by_direct_absorption_percent": 0.7}, "structure": {"cell": {"a": 3.774, "b": 5.659, "c": 7.086, "alpha": 90.95, "beta": 103.1, "gamma": 91.03}, "sites": [["Pm", "1a", 0, 0, 0], ["Pm", "2i", 0.3896, 0.4721, 0.7327], ["Au", "1b", 0, 0, 0.5], ["O", "2i", 0.1294, 0.7898, 0.2978], ["O", "2i", 0.1528, 0.2955, 0.38], ["O", "2i", 0.4852, 0.7446, 0.9814]], "relaxed_in": "r²SCAN", "starting_structure": "a guess, made by putting other elements into another crystal's structure, and relaxing or resizing it with learned potentials"}, "ground_state": {"method": "r²SCAN", "program": "our DFT code", "energy_above_hull_meV_per_atom": 0, "magnetic_order_without_4f_moments": "none"}, "notes_on_the_results": {"notes": ["Every transition is moved up by 1.20 eV, which makes the least direct gap 3.45 eV, as in HSE06. That is also its band gap.", "The transition across r²SCAN's least direct gap, at the zone-boundary point k = (0, 0.5, −0.5), is forbidden or nearly so: its Kane energy 2|p|²/m is under 0.01 eV. The first transition at that point whose mean Kane energy is 1 eV or more lies 1.82 eV higher.", "Some polarisation reaches 1 per μm at 3.57 eV, and at 4.11 eV all of them do, a spread of 0.54 eV. The first polarisation lies at 32° from c and the last at 50° from a, 73° apart.", "Up to 10 eV, the mean ε₂, smoothed by 0.1 eV, has peaks of 2.5 at 5.3 eV, 5.3 at 7.0 eV and 5.2 at 9.2 eV.", "In hindsight, the test on AgO probably shows no error of HSE06's."]}, "run_times": {"this_property": ["Our DFT code, HSE06 single point with band energies (10 atoms, 72 k-points, bands at 6 k-points): 1.9 min on 16 vCPUs (Intel Xeon).", "Our DFT code, r²SCAN single point with independent-particle optics (10 atoms, 112 k-points, 56-point k-mesh for the optics, 91 bands, k·p interpolation between the k-points): 62 s on 4 vCPUs (Intel Xeon).", "Our DFT code, r²SCAN single point with independent-particle optics (10 atoms, 112 k-points, 1 k-point for the optics, 31 empty bands): 23 s on 4 vCPUs (Intel Xeon).", "Together these used 36 vCPU-minutes."]}}